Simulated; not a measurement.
{"formula": "YHfZn4", "space_group": "Pmmm", "property": "Bader charges", "method": {"name": "r²SCAN, with Bader's analysis of the density", "program": "our DFT code", "known_error": "In our tests on over 100 crystals, our DFT code's and VASP's mean charges of an element differed by 0.01 e in the median, and by about 0.3 e at most, in perchlorates, where our DFT code's match a calculation with all the electrons."}, "notes": ["Sites are numbered by element in the order of the structure's list, and are given only where an element's atoms differ by 0.05 e or more.", "A Bader charge is not an oxidation state: in a salt it's usually smaller, and in an alloy it also counts how the atoms share the space.", "Our own script averages the atoms' charges, and gives any maximum of the density on a bond between two like atoms of a non-metal or metalloid to those atoms.", "Electrons between the atoms, as in an electride, count as an atom's unless the density has a maximum there.", "The values leave out spin–orbit coupling."], "structure": {"cell": {"a": 3.293, "b": 4.337, "c": 7.562}, "sites": [["Y", "1a", 0, 0, 0], ["Hf", "1g", 0, 0.5, 0.5], ["Zn", "2s", 0.5, 0, 0.3405], ["Zn", "2t", 0.5, 0.5, 0.1764]], "relaxed_in": "r²SCAN", "starting_structure": "a calculated one from the Alexandria database"}, "values": {"mean_charges_e": {"Y": 1.57, "Hf": 1.37, "Zn": -0.74}, "charges_of_unlike_sites_e": {"Zn1": -0.69, "Zn2": -0.78}, "mean_basin_volumes_Å3": {"Y": 15.6, "Hf": 16.6, "Zn": 18.9}}, "ground_state": {"method": "r²SCAN", "program": "our DFT code", "energy_above_hull_meV_per_atom": 48, "magnetic_order": "none"}, "run_times": {"this_property": ["Our DFT code, r²SCAN single point with Bader charges (6 atoms, 810 k-points): 29 s on 4 vCPUs (AMD EPYC)."]}}